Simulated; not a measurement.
{"formula": "Zr2Pt", "space_group": "Pnma", "property": "Bader charges", "method": {"name": "r²SCAN, with Bader's analysis of the density", "program": "our DFT code", "known_error": "In our tests on over 100 crystals, our DFT code's and VASP's mean charges of an element differed by 0.01 e in the median, and by about 0.3 e at most, in perchlorates, where our DFT code's match a calculation with all the electrons."}, "notes": ["Sites are numbered by element in the order of the structure's list, and are given only where an element's atoms differ by 0.05 e or more.", "A Bader charge is not an oxidation state: in a salt it's usually smaller, and in an alloy it also counts how the atoms share the space.", "Our own script averages the atoms' charges, and gives any maximum of the density on a bond between two like atoms of a non-metal or metalloid to those atoms.", "Electrons between the atoms, as in an electride, count as an atom's unless the density has a maximum there.", "The values leave out spin–orbit coupling."], "caution": "The crystal's structure or ground state is in some doubt; see the notes after the results.", "structure": {"cell": {"a": 6.697, "b": 4.549, "c": 8.223}, "sites": [["Zr", "4c", 0.0091, 0.25, 0.1777], ["Zr", "4c", 0.1565, 0.25, 0.5846], ["Pt", "4c", 0.252, 0.25, 0.9096]], "relaxed_in": "r²SCAN", "starting_structure": "a calculated one from the Alexandria database"}, "values": {"mean_charges_e": {"Zr": 1.44, "Pt": -2.89}, "charges_of_unlike_sites_e": {"Zr1": 1.42, "Zr2": 1.47}, "mean_basin_volumes_Å3": {"Zr": 15.7, "Pt": 31.2}}, "ground_state": {"method": "r²SCAN", "program": "our DFT code", "energy_above_hull_meV_per_atom": 16, "magnetic_order": "none"}, "notes_on_the_results": {"notes": ["The remaining notes are on the crystal's structure and ground state.", "The crystal lies 16 meV per atom above another structure of this formula, one built by analogy with a form of Zr₂Ni, in space group I4/mcm."]}, "run_times": {"this_property": ["Our DFT code, r²SCAN single point with Bader charges (12 atoms, 360 k-points): 8 s on 16 vCPUs (AMD EPYC)."]}}